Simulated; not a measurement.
{"formula": "C6H9NO5S", "space_group": "P2_1", "property": "band gap", "method": {"name": "HSE06, without phonons or spin–orbit coupling, but for the values that name the coupling", "program": "dft", "known_error": "In our tests on crystals of molecules or rare-gas atoms, HSE06's gap was 2 to 4.6 eV narrower than our G₀W₀'s and 3.8 narrower than one measured band gap, though 0.3 above one edge of absorption."}, "notes": ["HSE06's band edges were sought on its k-mesh, at points where the ground state's bands lie at or near their edges, and where its own levels pointed to a narrower gap. So a place that symmetry doesn't fix is usually taken from those bands, and is only rough.", "Coordinates of k are in the reciprocal axes of the conventional cell."], "structure": {"cell": {"a": 7.166, "b": 5.679, "c": 9.857, "beta": 99.15}, "sites": [["C", "2a", 0.1607, -0.0158, 0.3602], ["C", "2a", 0.178, 0, 0.5022], ["C", "2a", 0.2293, 0.1648, 0.2871], ["C", "2a", 0.2636, 0.1976, 0.5691], ["C", "2a", 0.3129, 0.3626, 0.3529], ["C", "2a", 0.3299, 0.38, 0.4948], ["H", "2a", 0.0937, 0.8317, 0.3069], ["H", "2a", 0.0848, 0.0743, 0.0967], ["H", "2a", 0.1269, 0.86, 0.5615], ["H", "2a", 0.2076, 1.0201, 0.8103], ["H", "2a", 0.2271, 0.2994, 0.0893], ["H", "2a", 0.3254, 0.3642, 0.7439], ["H", "2a", 0.3193, 0.0299, 0.113], ["H", "2a", 0.3682, 0.5002, 0.294], ["H", "2a", 0.3958, 0.5331, 0.5479], ["O", "2a", 0.1589, 0.5113, 0.9493], ["O", "2a", 0.1503, 0.9081, 0.8708], ["O", "2a", 0.2827, 0.206, 0.7083], ["O", "2a", 0.3742, 0.6352, 0.7941], ["O", "2a", 0.4238, 0.768, 0.0323], ["N", "2a", 0.2161, 0.141, 0.1389], ["S", "2a", 0.288, 0.6939, 0.9147]], "relaxed_in": "r²SCAN+rVV10", "starting_structure": "a measured one from the Crystallography Open Database"}, "values": {"band_gap_eV": 4.9, "gap_type": "indirect", "valence_top_at": "zone-boundary point k = (0, 0, 0.5)", "conduction_bottom_at": "zone-boundary point k = (0.5, 0, −0.5)", "least_direct_gap_eV": 4.94, "least_direct_gap_at": "near k = (0.12, 0, 0.42)", "band_gap_with_spin_orbit_eV": 4.9}, "ground_state": {"method": "r²SCAN+rVV10", "program": "dft", "energy_above_hull_meV_per_atom": 155, "band_gap_eV": 4.03, "magnetic_order": "none"}, "notes_on_the_results": {"notes": ["Spin–orbit coupling doesn't change the gap in r²SCAN on this structure, and so is taken not to change HSE06's.", "The remaining notes are on the crystal's structure and ground state.", "Its volume ends 6% smaller than in the measured structure from which it began. The calculation leaves out thermal and zero-point expansion."]}, "run_times": {"this_property": ["HSE06 single point with band energies (44 atoms, 18 k-points, bands at 7 k-points): 36 s on 16 vCPUs (Intel Xeon).", "r²SCAN single point (44 atoms, 24 k-points): 11 s on 4 vCPUs (AMD EPYC).", "r²SCAN single point (44 atoms, 96 k-points): 18 s on 16 vCPUs (AMD EPYC).", "r²SCAN single point with band energies, 3 runs (44 atoms, 24 k-points): from 10 s (bands at 10 k-points) to 17 s (bands at 68 k-points) on 16 vCPUs (AMD EPYC), summing to 40 s.", "r²SCAN+SOC single point with band energies (44 atoms, 24 k-points, with a search for the band edges over many further k-points): 2.0 min on 16 vCPUs (AMD EPYC).", "Together these used 57 vCPU-minutes.", "Of these, the runs added for a study of the band edges with spin–orbit coupling (methods run: r²SCAN, r²SCAN+SOC) used 48 vCPU-minutes.", "A calculation may also rest on runs that weren't added for it."]}}